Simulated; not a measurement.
{"series": "infrared bands: dissociative adsorption, as the face changes (reaction: PH₃(g) → PH₂* + H*; crystal: Si; cover of the other sites: H)", "what_changes": "the face", "about": "These values are gathered from the members' own records, and the series may have further members that aren't given here. A pair of members is compared in the methods that have both. The methods disagree on it if two put it in opposite orders, each by more than any stated margin, and it's otherwise too close to tell if one is within that margin. Signs are counted likewise. A percentage is null where the mean size is within the margin. Agreement between methods doesn't show that they're right.", "quantities": [{"quantity": "the harmonic wavenumber of the mean M–H stretch of MH₂, after the step, in cm⁻¹", "methods_and_checks": ["Plane-wave PAW DFT on slabs in VASP 6.6.1, with each method's force constants at its own minimum, for the atoms around the named group alone. In the quantity's name, M stands for an added group's central atom, A for one of the face's own atoms other than C, N, O or a chalcogen, and Hal for a halogen. A mean is over r²SCAN+rVV10's modes of that motion, by our code's assignment, whatever their phase or intensity, so neither it nor a highest mode need be where a member's band peaks. The other methods' modes are matched to those. Anharmonicity, which these values lack, lowers a stretch of H by about 4%, or more if it's hydrogen-bonded. Against 31 measured bands of groups on semiconductors, r²SCAN+rVV10's wavenumbers (with anharmonicity for stretches of H, and otherwise harmonic) are a median 0.6% off, or 12 cm⁻¹, with 12 too high. 30 are within 6%, and the worst is 7% off. Of 23 differences of 20 cm⁻¹ or more between like bands, 23 have the right sign, and their median error is 30%. That passed our marks, which were a median of 2.5%, nine in ten within 6%, four signs in five, and differences to 50%."], "members": [{"member": "(110), at two bonded surface atoms (bare Si and bare Si)", "note": "Here it's the mean P–H stretch of PH₂ on Si.", "r²SCAN+rVV10": 2392.0, "rev-vdW-DF2": 2302.0, "PBEsol": 2285.0}, {"member": "(111), at two neighbouring top atoms (bare Si and bare Si)", "note": "Here it's the mean P–H stretch of PH₂ on Si.", "r²SCAN+rVV10": 2368.0, "rev-vdW-DF2": 2278.0, "PBEsol": 2296.0}], "agreement": {"margin": 10.0, "all methods": {"on_each_member's_sign": {"agree": 2, "disagree": 0}, "on_each_pair's_order": {"agree": 0, "disagree": 1}}, "rev-vdW-DF2 against r²SCAN+rVV10": {"on_each_member's_sign": {"agree": 2, "disagree": 0}, "on_each_pair's_order": {"agree": 1, "disagree": 0}, "mean_difference": -90.0, "mean_absolute_difference_as_percent_of_the_mean_size": 3.8, "mean_absolute_difference_in_changes_between_members_as_percent_of_their_mean_size": 0.0}, "PBEsol against r²SCAN+rVV10": {"on_each_member's_sign": {"agree": 2, "disagree": 0}, "on_each_pair's_order": {"agree": 0, "disagree": 1}, "mean_difference": -89.5, "mean_absolute_difference_as_percent_of_the_mean_size": 3.8, "mean_absolute_difference_in_changes_between_members_as_percent_of_their_mean_size": 145.8}}}, {"quantity": "the harmonic wavenumber of the mean scissor of MH₂, after the step, in cm⁻¹", "methods_and_checks": ["Plane-wave PAW DFT on slabs in VASP 6.6.1, with each method's force constants at its own minimum, for the atoms around the named group alone. In the quantity's name, M stands for an added group's central atom, A for one of the face's own atoms other than C, N, O or a chalcogen, and Hal for a halogen. A mean is over r²SCAN+rVV10's modes of that motion, by our code's assignment, whatever their phase or intensity, so neither it nor a highest mode need be where a member's band peaks. The other methods' modes are matched to those. Anharmonicity, which these values lack, lowers a stretch of H by about 4%, or more if it's hydrogen-bonded. Against 31 measured bands of groups on semiconductors, r²SCAN+rVV10's wavenumbers (with anharmonicity for stretches of H, and otherwise harmonic) are a median 0.6% off, or 12 cm⁻¹, with 12 too high. 30 are within 6%, and the worst is 7% off. Of 23 differences of 20 cm⁻¹ or more between like bands, 23 have the right sign, and their median error is 30%. That passed our marks, which were a median of 2.5%, nine in ten within 6%, four signs in five, and differences to 50%."], "members": [{"member": "(110), at two bonded surface atoms (bare Si and bare Si)", "note": "Here it's the mean scissor of PH₂ on Si.", "r²SCAN+rVV10": 1073.0, "rev-vdW-DF2": 1045.0, "PBEsol": 1017.0}, {"member": "(111), at two neighbouring top atoms (bare Si and bare Si)", "note": "Here it's the mean scissor of PH₂ on Si.", "r²SCAN+rVV10": 1075.0, "rev-vdW-DF2": 1044.0, "PBEsol": 1021.0}], "agreement": {"margin": 10.0, "all methods": {"on_each_member's_sign": {"agree": 2, "disagree": 0}, "on_each_pair's_order": {"agree": 0, "disagree": 0, "too_close_to_tell": 1}}, "rev-vdW-DF2 against r²SCAN+rVV10": {"on_each_member's_sign": {"agree": 2, "disagree": 0}, "on_each_pair's_order": {"agree": 0, "disagree": 0, "too_close_to_tell": 1}, "mean_difference": -29.5, "mean_absolute_difference_as_percent_of_the_mean_size": 2.7, "mean_absolute_difference_in_changes_between_members_as_percent_of_their_mean_size": null}, "PBEsol against r²SCAN+rVV10": {"on_each_member's_sign": {"agree": 2, "disagree": 0}, "on_each_pair's_order": {"agree": 0, "disagree": 0, "too_close_to_tell": 1}, "mean_difference": -55.0, "mean_absolute_difference_as_percent_of_the_mean_size": 5.1, "mean_absolute_difference_in_changes_between_members_as_percent_of_their_mean_size": null}}}, {"quantity": "the harmonic wavenumber of the highest heavy-atom stretch of MH₂, after the step, in cm⁻¹", "methods_and_checks": ["Plane-wave PAW DFT on slabs in VASP 6.6.1, with each method's force constants at its own minimum, for the atoms around the named group alone. In the quantity's name, M stands for an added group's central atom, A for one of the face's own atoms other than C, N, O or a chalcogen, and Hal for a halogen. A mean is over r²SCAN+rVV10's modes of that motion, by our code's assignment, whatever their phase or intensity, so neither it nor a highest mode need be where a member's band peaks. The other methods' modes are matched to those. Anharmonicity, which these values lack, lowers a stretch of H by about 4%, or more if it's hydrogen-bonded. Against 31 measured bands of groups on semiconductors, r²SCAN+rVV10's wavenumbers (with anharmonicity for stretches of H, and otherwise harmonic) are a median 0.6% off, or 12 cm⁻¹, with 12 too high. 30 are within 6%, and the worst is 7% off. Of 23 differences of 20 cm⁻¹ or more between like bands, 23 have the right sign, and their median error is 30%. That passed our marks, which were a median of 2.5%, nine in ten within 6%, four signs in five, and differences to 50%."], "members": [{"member": "(110), at two bonded surface atoms (bare Si and bare Si)", "note": "Here it's the highest heavy-atom stretch of PH₂ on Si.", "r²SCAN+rVV10": 455.0, "rev-vdW-DF2": 437.0, "PBEsol": 451.0}, {"member": "(111), at two neighbouring top atoms (bare Si and bare Si)", "note": "Here it's the highest heavy-atom stretch of PH₂ on Si.", "r²SCAN+rVV10": 460.0, "rev-vdW-DF2": 443.0, "PBEsol": 452.0}], "agreement": {"margin": 10.0, "all methods": {"on_each_member's_sign": {"agree": 2, "disagree": 0}, "on_each_pair's_order": {"agree": 0, "disagree": 0, "too_close_to_tell": 1}}, "rev-vdW-DF2 against r²SCAN+rVV10": {"on_each_member's_sign": {"agree": 2, "disagree": 0}, "on_each_pair's_order": {"agree": 0, "disagree": 0, "too_close_to_tell": 1}, "mean_difference": -17.5, "mean_absolute_difference_as_percent_of_the_mean_size": 3.8, "mean_absolute_difference_in_changes_between_members_as_percent_of_their_mean_size": null}, "PBEsol against r²SCAN+rVV10": {"on_each_member's_sign": {"agree": 2, "disagree": 0}, "on_each_pair's_order": {"agree": 0, "disagree": 0, "too_close_to_tell": 1}, "mean_difference": -6.0, "mean_absolute_difference_as_percent_of_the_mean_size": 1.3, "mean_absolute_difference_in_changes_between_members_as_percent_of_their_mean_size": null}}}]}